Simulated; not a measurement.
{"formula": "Sr3MnSi2O8", "space_group": "P-3m1", "property": "surface energy and band edges", "of": {"face": "(0 0 0 1)", "termination": "half a plane of Mn, with Sr at 1.10 Å beneath it as cut"}, "method": {"name": "r²SCAN+U (U = 1.7 eV on Mn) on a slab", "program": "dft"}, "notes": ["The cut leaves half of one plane on each side, and a face that ends in a whole plane can have very different values.", "The cut breaks 22.7 Sr–O (2.88 Å) and 11.4 Mn–O (2.15 Å) bonds per nm², for the two new faces together.", "With a U, the d or f electrons at a face may have several states, and no other was sought.", "The slab is bare and stoichiometric. A learned potential (PET-OMat) chose its cut and starting positions, from which r²SCAN+U relaxed it, with its middle held.", "The remaining notes are on the crystal's structure and ground state.", "In our tests on oxides of divalent Mn or Ni, the gap in r²SCAN with a U was mostly too narrow, by up to 1.8 eV.", "r²SCAN+U can choose the wrong magnetic order, or give one to a crystal that really has none."], "structure": {"cell": {"a": 5.519, "c": 6.988}, "sites": [["Sr", "1a", 0, 0, 0], ["Sr", "2d", "1/3", "2/3", 0.3425], ["Mn", "1b", 0, 0, 0.5], ["Si", "2d", "1/3", "2/3", 0.7852], ["O", "2d", "1/3", "2/3", 0.0131], ["O", "6i", 0.1754, 0.8246, 0.6928]], "relaxed_in": "r²SCAN+U (U = 1.7 eV on Mn)", "starting_structure": "a calculated one from the Alexandria database", "slab": {"atoms": 56, "thickness_A": 14.0, "surface_cell": {"a": 5.52, "b": 9.56, "gamma": 90.0}}}, "values": {"surface_energy_J_per_m2": null, "ionisation_energy_eV": null, "electron_affinity_eV": null}, "ground_state": {"method": "r²SCAN+U", "program": "dft", "energy_above_hull_meV_per_atom": 15, "magnetic_order": "antiferromagnetic"}, "notes_on_the_results": {"notes": ["The slab, or the cell that it's set against, may not have kept the crystal's state of spins and orbitals, since the slab has under a quarter of that cell's gap. More than 3.5 Å below the face, neighbouring atoms move 0.6 Å against each other as the slab relaxes, so it may no longer be a piece of this crystal. So its figures are unreliable, and none is given as a value."], "on_the_method": {"known_error": "None applies, since it gives no value."}}, "run_times": {"this_property": ["The learned potential PET-OMat, first guess at the structure, which DFT may not use (28 atoms): 13 s on 4 vCPUs (AMD EPYC).", "The learned potential PET-OMat, screening and relaxations of candidate slabs, 4 runs: from 3.8 min (at most 96 atoms, 1 face) to 11 min (at most 200 atoms, 4 faces) on 16 vCPUs (AMD EPYC), summing to 29 min.", "r²SCAN+U relaxation in a fixed cell, 7 runs (spin-polarised, cell with vacuum): from 59 s (56 atoms, 6 k-points, 6 steps) to 11 min (140 atoms, 4 k-points, 10 steps) on 16 vCPUs, summing to 25 min.", "r²SCAN+U single point, 14 runs (spin-polarised): from 15 s (28 atoms, 45 k-points) to 4.0 min (140 atoms, 6 k-points, cell with vacuum) on 16 vCPUs (Intel Xeon), summing to 21 min.", "r²SCAN+U single point with band energies, 3 runs (spin-polarised, cell with vacuum): from 6.2 min (84 atoms, 9 k-points, bands at 17 k-points) to 13 min (140 atoms, 6 k-points, bands at 17 k-points) on 16 vCPUs (Intel Xeon), summing to 28 min.", "r²SCAN+U single point with band energies, 2 runs (28 atoms, 18 k-points, bands at 1 k-point, spin-polarised): 21 to 22 s each on 4 vCPUs (Intel Xeon).", "HSE06 single point with band energies (28 atoms, 18 k-points, bands at 3 k-points, spin-polarised): 84 s on 16 vCPUs (Intel Xeon).", "HSE06 single point, 3 runs (spin-polarised, cell with vacuum): from 5.2 min (56 atoms, 4 k-points) to 9.2 min (84 atoms, 4 k-points) on 16 vCPUs (Intel Xeon), summing to 20 min.", "Together these used 33 vCPU-hours.", "These runs were for 4 cuts of its faces together."]}}